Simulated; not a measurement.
{"formula": "Y4MnGe8", "space_group": "Pmm2", "property": "magnetic ground state among collinear orders", "method": {"name": "r²SCAN", "program": "dft", "known_error": "On metals of V to Ni other than oxides and halides in our tests, it told rightly whether a magnet has a net moment or is an antiferromagnet in 82 of 96, made strong magnets' net moments 14% too large on average, and gave moments to 13 of 22 that have no magnetic order. Its competing phases and elements may have used any of our builds. Put on one zero, their energies agreed within 0.13 meV per atom in nine of ten, but about one magnetic run in fifty ended in another state."}, "notes": ["The moments are spins alone, and a site's is that within a sphere whose radius is about 0.4 of its atom's shortest bond.", "Plain r²SCAN's moments in the antiferromagnetic metals that we tested were about right where the measured ones are large, but 1 to 2 μB too high where those are about 2 μB or less. Plain r²SCAN also gives moments, small or large, to many metals that have no magnetic order."], "caution": "Some of these results are doubtful; see the notes after them.", "structure": {"cell": {"a": 3.961, "b": 4.12, "c": 16.55}, "sites": [["Y", "1a", 0, 0, 0], ["Y", "1b", 0, 0.5, 0.4901], ["Y", "1c", 0.5, 0, 0.2082], ["Y", "1d", 0.5, 0.5, 0.7027], ["Mn", "1a", 0, 0, 0.7828], ["Ge", "1a", 0, 0, 0.354], ["Ge", "1a", 0, 0, 0.6365], ["Ge", "1b", 0, 0.5, 0.1551], ["Ge", "1b", 0, 0.5, 0.8635], ["Ge", "1c", 0.5, 0, 0.5405], ["Ge", "1c", 0.5, 0, 0.8673], ["Ge", "1d", 0.5, 0.5, 0.0583], ["Ge", "1d", 0.5, 0.5, 0.3446]], "relaxed_in": "r²SCAN", "starting_structure": "a calculated one from the Alexandria database"}, "values": {"magnetic_order": "antiferromagnetic", "kind_of_order_is_decided_in_this_method": true, "net_moment_μB_per_formula_unit": 0.0, "site_moments_μB": {"Mn": [3.28, -3.28]}, "list_of_orders": [{"order": "the ground state's order (spins opposed in none of the Mn–Mn pairs at 3.95 Å, all at 4.09 Å and none at 16.67 Å)", "energy_meV_per_magnetic_atom": -23}, {"order": "spins opposed in none of the Mn–Mn pairs at 3.95 Å, all at 4.09 Å and all at 16.67 Å", "energy_meV_per_magnetic_atom": -16.0}, {"order": "spins opposed in none of the Mn–Mn pairs at 3.95 Å, none at 4.09 Å and all at 16.67 Å", "energy_meV_per_magnetic_atom": -2.3}, {"order": "parallel spins", "energy_meV_per_magnetic_atom": 0}, {"order": "spins opposed in all of the Mn–Mn pairs at 3.95 Å, none at 4.09 Å and all at 16.67 Å", "energy_meV_per_magnetic_atom": 7.9}]}, "ground_state": {"method": "r²SCAN", "program": "dft", "energy_above_hull_meV_per_atom": 55}, "notes_on_the_results": {"notes": ["By their coarse meshes of k-points, the list's energies can be several meV off.", "Spins are parallel out to 3.96 Å, and opposed in all of the Mn–Mn pairs at 4.12 Å and in all at 5.71 Å. The spins form alternating (010) layers, 4.1 Å apart.", "This is the lowest state found from eight collinear starts. The list's distances and energies, per Mn, are from rougher runs with fewer k-points, on the structure relaxed from parallel spins. With the two compared states relaxed and with the full k-points, this state lies 15.9 meV per Mn below parallel spins. The list leaves out further states, from +10.5 up."]}}